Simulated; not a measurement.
{"formula": "Ba2CuZn3Ge4", "space_group": "P-4m2", "property": "optical response and colour of a metal", "method": {"name": "r²SCAN", "program": "dft", "known_error": "In our tests on 21 metals, its reflectance near 633 nm missed the measured one by 4 percentage points in the median, but by 19 to 28 in copper, TiN and AuAl₂, and in an earlier test by 38 in VN."}, "notes": ["The spectrum is that of independent particles, without local fields or spin–orbit coupling. The free electrons' damping isn't calculated, but taken as 0.1 eV. The transitions between bands are smeared by 0.1 eV, and their lifetimes, which would smooth peaks and dips, are left out.", "A reflectance is a flat surface's at normal incidence, and the colour is that of its mirror reflection in daylight. They and ε are means over polarisations. The film is free-standing and has that mean ε, and the sunlight is AM1.5G. The sphere is far smaller than the wavelength, and a value for a range is a mean over photon energy. The dip is the lowest clear local minimum from 390 to 750 nm, and its place is only rough.", "The lowest plasmon is taken as the first energy at which ε₁ rises through zero with an ε₂ under 2, or under 5 if that zero is sharp. The strongest peak of energy loss can lie far higher. Over 8 eV ε₁ often grazes zero, so the plasmon can be many eV wide, and another zero could have counted. Its energy hasn't been tested against measurement."], "structure": {"cell": {"a": 4.47, "c": 10.601}, "sites": [["Ba", "2g", 0, 0.5, 0.2453], ["Cu", "1a", 0, 0, 0], ["Zn", "1b", 0.5, 0.5, 0], ["Zn", "2g", 0, 0.5, 0.6317], ["Ge", "1c", 0.5, 0.5, 0.5], ["Ge", "1d", 0, 0, 0.5], ["Ge", "2g", 0, 0.5, 0.8774]], "relaxed_in": "r²SCAN", "starting_structure": "a calculated one from the Alexandria database"}, "values": {"unscreened_plasma_energy_of_free_electrons_eV": 4.11, "least_unscreened_plasma_energy_over_polarisations_eV": 2.96, "polarisation_of_plasmon_and_onset": "across c", "lowest_plasmon_eV": 12.31, "interband_onset_eV": null, "reflectance_percent": {"450 nm": 52, "550 nm": 46, "633 nm": 45, "650 nm": 44}, "permittivity_at_633_nm": {"ε1": 5.1, "ε2": 14}, "dip_in_reflectance": {"wavelength_nm": 670, "reflectance_percent": 44}, "interband_ε2": {"0.5 eV": 76, "0.75 eV": 43, "1 eV": 18, "1.25 eV": 12, "1.5 eV": 8.5, "2 eV": 15, "3 eV": 16, "5 eV": 8.0}, "colour_CIELAB": {"L*": 73, "a*": 2, "b*": -5, "C*": 6}, "sunlight_absorbed_by_an_opaque_piece_percent": 43, "daylight_through_a_10_nm_film_percent": 28, "width_of_hyperbolic_range_eV": 0.09, "absorption_of_a_small_sphere_in_water_um2_per_um3": {"400 to 700 nm": 15, "700 to 1350 nm": 8.0}, "mean_interband_ε2_from_800_to_2500_nm": 27}, "ground_state": {"method": "r²SCAN", "program": "dft", "energy_above_hull_meV_per_atom": 45, "magnetic_order": "none"}, "notes_on_the_results": {"notes": ["The free electrons' plasma energy is 4.11 eV (4.6 across c and 3.0 along c). The plasmon is given for light polarised across c, where the crystal conducts best. That polarisation's ε₁ first rises through zero at 1.85 eV, but with an ε₂ of 11 that is too damped to count as a plasmon. The lowest zero that is sharp, or has little loss, is the plasmon at 12.31 eV.", "Up to 8 eV, the mean ε₂ of the transitions between bands has a local peak of 18 at 2.7 eV. For light polarised across c, the ε₂ of the transitions between bands is already over 1 at 0.3 eV, the lowest energy that is looked at, so no onset is given. A clear window, in which it stays under 1 just above the plasmon, is looked for only where the plasmon lies under 5 eV.", "At 633 nm, depending on the polarisation, it reflects 43% across c and 48% along c, a contrast of 5 points.", "Between 0.5 and 5 eV, a small sphere of it in water absorbs with its most prominent peak at 1.18 eV, where its cross-section for each volume is 7.8 μm² per μm³ and ε is −1.8 + 6.9i for the polarisation that absorbs most. By 5 eV that cross-section has risen further, to 68. The sphere's plasmon needs ε₁ near −3.5 and a small ε₂.", "From 1.41 eV to 1.50 eV the crystal is hyperbolic: ε₁ is negative for one polarisation and positive for another, and in both larger in size than ε₂. The loss matters least at 1.44 eV, where ε is −13 + 11i across c and 7.4 + 6.4i along c. Its lower end is set by the positive ε₁, and just beyond it ε is 6.2 + 6.4i along c. Its upper end is set by the negative ε₁, and just beyond it ε is −9.9 + 10i across c."]}, "run_times": {"this_property": ["r²SCAN single point with independent-particle optics (10 atoms, 294 k-points, 147-point k-mesh for the optics, 137 bands, k·p interpolation between the k-points): 1.7 min on 4 vCPUs (AMD EPYC)."]}}